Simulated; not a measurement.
{"formula": "ScMgIr", "space_group": "P-62m", "property": "electric field gradients and quadrupole couplings", "method": {"name": "r²SCAN", "program": "dft", "known_error": "These runs use's own PAW data, which differ from the ground state's."}, "notes": ["The gradients are for atoms at rest. Vzz is the tensor's principal value of largest size. A coupling is the size of eQVzz/h, for the isotope's tabulated quadrupole moment Q (Stone, IAEA, INDC(NDS)-0833, 2021). A site's number counts its element's sites in the structure's order.", "Spin–orbit coupling is left out, which can move the gradients at and beside Ir. In our tests it moved some heavy elements' by next to nothing, and Bi's in Bi₂Se₃ by over half."], "caution": "Some of these results are doubtful; see the notes after them.", "values": {"sites": {"Sc": {"Vzz_1e21_V_per_m2": 1.51, "asymmetry": 0.09, "isotope": "45Sc", "quadrupole_coupling_size_MHz": 8.01, "highest_NQR_line_MHz": 1.72}, "Mg": {"Vzz_1e21_V_per_m2": -0.92, "asymmetry": 0.1, "isotope": "25Mg", "quadrupole_coupling_size_MHz": 4.42, "highest_NQR_line_MHz": 1.32}, "Ir1": {"Vzz_1e21_V_per_m2": 1.68, "asymmetry": 0.0, "Vzz_axis": "along c", "isotope": "191Ir", "quadrupole_coupling_size_MHz": 33.1, "highest_NQR_line_MHz": 16.6}, "Ir2": {"Vzz_1e21_V_per_m2": 9.87, "asymmetry": 0.0, "Vzz_axis": "along c", "isotope": "191Ir", "quadrupole_coupling_size_MHz": 195, "highest_NQR_line_MHz": 97.4}}}, "structure": {"cell": {"a": 7.011, "c": 3.853}, "sites": [["Sc", "3f", 0.4063, 0, 0], ["Mg", "3g", 0.7488, 0, 0.5], ["Ir", "1a", 0, 0, 0], ["Ir", "2d", "1/3", "2/3", 0.5]], "relaxed_in": "r²SCAN", "starting_structure": "a calculated one from the Alexandria database"}, "ground_state": {"method": "r²SCAN", "program": "dft", "energy_above_hull_meV_per_atom": 94, "magnetic_order": "none"}, "notes_on_the_results": {"notes": ["At Ir1, a coarser mesh of k-points changes the gradient by 21%.", "By Löwdin's projections in the DFT code, Ir1's d orbitals hold 8.71 electrons, and dxy + dx²−y² − (dxz + dyz)/2 − dz² is −0.11, with z along the axis of Vzz; Ir2's d orbitals hold 8.47 electrons, and dxy + dx²−y² − (dxz + dyz)/2 − dz² is +0.06, with z along the axis of Vzz. These counts move charge from anions to cations, so they compare only between sites with like neighbours, and to about 0.03 electron. A positive imbalance makes Vzz more positive, but uneven p orbitals, which aren't counted, often outweigh it.", "The gradient at Ir1 and Ir2 is less sure than the known error says.", "At Sc and Mg, a coarser mesh of k-points may change the gradient by up to a quarter, or by 0.04 × 10²¹ V/m² where it is small."]}, "run_times": {"this_property": ["r²SCAN single point with electric field gradients (9 atoms, 3,024 k-points): 2.1 min on 4 vCPUs (Intel Xeon).", "r²SCAN single point with electric field gradients on a coarser k-mesh as a check (9 atoms, 1,377 k-points): 59 s on 4 vCPUs (Intel Xeon).", "r²SCAN single point (9 atoms, 637 k-points): 28 s on 4 vCPUs (AMD EPYC).", "Together these used 14 vCPU-minutes."]}}